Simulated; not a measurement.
{"formula": "PuTi2O6", "space_group": "C2/m", "property": "orbital make-up of the electronic states", "method": {"name": "r²SCAN+U (U = 1 eV on Pu and 1.4 eV on Ti), with Löwdin's projections of the states", "program": "dft", "known_error": "We haven't tested it with a U on an f shell, and without a U another choice of orbitals often changes a share by 10 to 60% of itself, and typically moves a centre by 0.1 eV, or by 0.3 for an early metal's d and 0.7 for a metal's p."}, "notes": ["The DFT code projects the states on free atoms' orbitals, made orthogonal by Löwdin's method, and our own script averages over energy, so counts and shares are approximate.", "A shell's centre is the mean energy of the middle 80% of its filled states, over all its element's atoms, and its marks are the means around their 10% and 90% points. Its count includes its share of the bonds, so a formally empty shell has one too.", "What a shell has below the lowest energy that is counted, as in the 2s bands of N, O and F, is left out, so its count can be short.", "Energies are from the valence-band top, and states are counted down to −12 eV. A shell may have gaps between its marks, so its centre is a mean and needn't be a level. Weight in a distant band can pull a mark far out, and the centre too.", "The U lowers the filled states of the shell that it acts on and raises the empty ones, so these figures depend on its size.", "In reality the 5f states of Pu are much changed by spin–orbit coupling and by correlation, which are left out, so their figures are only a rough guide.", "The shares of the highest filled and the lowest empty state are means over any states that are degenerate with them. Those within 0.3 eV can differ, since a flatter band nearby can outweigh that state.", "The rest of the states lies in shells that aren't named, such as most elements' outer s, or in no orbital, as between the atoms. Most metals' empty p shells aren't projected on, so their neighbours' counts and shares take in part of that weight.", "The d shell of Pu is wide enough to take in part of the neighbours' states, so its weight in the filled states can be too high.", "The remaining notes are on the crystal's structure and ground state.", "r²SCAN+U can choose the wrong magnetic order, or give one to a crystal that really has none."], "caution": "The crystal's structure or ground state is in some doubt; see the notes after the results.", "structure": {"cell": {"a": 9.864, "b": 3.757, "c": 6.926, "beta": 119.6}, "sites": [["Pu", "2a", 0, 0, 0], ["Ti", "4i", 0.1771, 0, 0.6111], ["O", "4i", 0.0235, 0, 0.6921], ["O", "4i", 0.2758, 0, 0.4], ["O", "4i", 0.3509, 0, 0.8986]], "relaxed_in": "r²SCAN+U (U = 1 eV on Pu and 1.4 eV on Ti)", "starting_structure": "a calculated one from the Open Quantum Materials Database"}, "values": {"filled_shells": {"Pu 6d": {"electrons_per_atom": 1.3, "centre_eV": -3.93, "lower_mark_eV": -5.0, "upper_mark_eV": -2.1}, "Pu 5f": {"electrons_per_atom": 4.7, "centre_eV": -1.53, "lower_mark_eV": -3.4, "upper_mark_eV": -0.5}, "Ti 3d": {"electrons_per_atom": 1.9, "centre_eV": -3.95, "lower_mark_eV": -5.1, "upper_mark_eV": -2.1}, "O 2p": {"electrons_per_atom": 4.8, "centre_eV": -3.07, "lower_mark_eV": -4.9, "upper_mark_eV": -1.5}}, "shares_within_0.3_eV_of_the_valence_band_top_percent": {"Pu 5f": 54, "O 2p": 40, "Ti 3d": 3, "Pu 6d": 1, "the rest": 3}, "shares_within_0.3_eV_of_the_conduction_band_bottom_percent": {"Pu 5f": 85, "Ti 3d": 7, "O 2p": 6, "the rest": 2}, "shares_of_the_highest_filled_state_percent": {"Pu 5f": 49, "O 2p": 46, "Ti 3d": 2, "the rest": 2}, "shares_of_the_lowest_empty_state_percent": {"Pu 5f": 90, "Ti 3d": 5, "O 2p": 2, "the rest": 2}, "other_spins_edge_below_the_valence_band_top_eV": 1.12, "other_spins_edge_above_the_conduction_band_bottom_eV": 0.88, "top_and_bottom_have_opposite_spins": false}, "ground_state": {"method": "r²SCAN+U", "program": "dft", "energy_above_hull_meV_per_atom": 2, "magnetic_order": "ferromagnetic", "kind_of_order_is_decided_in_this_method": false}, "notes_on_the_results": {"notes": ["The remaining notes are on the crystal's structure and ground state.", "Learned potentials relaxed some other structures of this formula and put them higher, and DFT didn't calculate them, so one may still be lower.", "The ground state's moments on plutonium are the spins alone, without the orbital moments that spin–orbit coupling brings. The real moments on plutonium, and their order, may be quite different, or they may vanish.", "The magnetic order is undecided, since the lowest states are too close to rank with confidence.", "The gap depends on the order: in r²SCAN+U and on the same k-points, another state, with opposed spins and no net moment, has a gap that is 0.30 eV wider.", "The electrons with a U may settle in several states, and this is the lowest that a search found in this cell."]}, "run_times": {"this_property": ["r²SCAN+U single point with density of states (9 atoms, 8×8×8 k-mesh, 17×17×17 k-mesh for the density of states, spin-polarised): 2.0 min on 16 vCPUs (Intel Xeon)."]}}